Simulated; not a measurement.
{"formula": "CaPtGa2Al", "space_group": "Imm2", "property": "electric field gradients and quadrupole couplings", "method": {"name": "r²SCAN", "program": "dft", "known_error": "These runs use's own PAW data, which differ from the ground state's."}, "notes": ["The gradients are for atoms at rest. Vzz is the tensor's principal value of largest size. A coupling is the size of eQVzz/h, for the isotope's tabulated quadrupole moment Q (Stone, IAEA, INDC(NDS)-0833, 2021). A site's number counts its element's sites in the structure's order.", "Spin–orbit coupling is left out, which can move the gradients at and beside Pt. In our tests it moved some heavy elements' by next to nothing, and Bi's in Bi₂Se₃ by over half.", "We haven't compared a gradient at Pt with measurement, so the known error doesn't cover it."], "caution": "Some of these results are doubtful; see the notes after them.", "values": {"sites": {"Ca": {"Vzz_1e21_V_per_m2": 2.22, "asymmetry": 0.01, "isotope": "43Ca", "quadrupole_coupling_size_MHz": 2.19, "highest_NQR_line_MHz": 0.469}, "Pt": {"Vzz_1e21_V_per_m2": -8.71, "asymmetry": 0.72, "Vzz_axis": "along c (towards a neighbouring Ga)"}, "Ga1": {"Vzz_1e21_V_per_m2": -3.18, "asymmetry": 0.72, "isotope": "69Ga", "quadrupole_coupling_size_MHz": 13.2, "highest_NQR_line_MHz": 7.12}, "Ga2": {"Vzz_1e21_V_per_m2": 4.01, "asymmetry": 0.14, "isotope": "69Ga", "quadrupole_coupling_size_MHz": 16.6, "highest_NQR_line_MHz": 8.32}, "Al": {"Vzz_1e21_V_per_m2": 2.06, "asymmetry": 0.01, "isotope": "27Al", "quadrupole_coupling_size_MHz": 7.29, "highest_NQR_line_MHz": 2.19}}}, "structure": {"cell": {"a": 4.147, "b": 4.226, "c": 10.945}, "sites": [["Ca", "2a", 0, 0, 0], ["Pt", "2a", 0, 0, 0.3769], ["Ga", "2a", 0, 0, 0.6037], ["Ga", "2b", 0, 0.5, 0.2503], ["Al", "2b", 0, 0.5, 0.7523]], "relaxed_in": "r²SCAN", "starting_structure": "a calculated one from the Alexandria database"}, "ground_state": {"method": "r²SCAN", "program": "dft", "energy_above_hull_meV_per_atom": 58, "magnetic_order": "none"}, "notes_on_the_results": {"notes": ["At Pt, a coarser mesh of k-points changes the gradient by 11%.", "By Löwdin's projections in the DFT code, Pt's d orbitals hold 9.07 electrons, and dxy + dx²−y² − (dxz + dyz)/2 − dz² is +0.04, with z along the axis of Vzz. These counts move charge from anions to cations, so they compare only between sites with like neighbours, and to about 0.03 electron. A positive imbalance makes Vzz more positive, but uneven p orbitals, which aren't counted, often outweigh it.", "The gradient at Pt is what is left of large parts that cancel.", "At Ca, Ga1, Ga2 and Al, a coarser mesh of k-points may change the gradient by up to a quarter, or by 0.04 × 10²¹ V/m² where it is small."]}, "run_times": {"this_property": ["r²SCAN single point with electric field gradients (5 atoms, 4,000 k-points): 48 s on 4 vCPUs (Intel Xeon).", "r²SCAN single point with electric field gradients on a coarser k-mesh as a check (5 atoms, 1,944 k-points): 38 s on 4 vCPUs (Intel Xeon).", "r²SCAN single point (5 atoms, 864 k-points): 26 s on 4 vCPUs (AMD EPYC).", "Together these used 7.5 vCPU-minutes."]}}